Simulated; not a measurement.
{"formula": "ZnAlAsS", "space_group": "R3m", "property": "point defect", "of": {"defect": "S on As's site"}, "method": {"name": "HSE06 supercell at one k-point, with the atoms held where r²SCAN left them after a search in PBEsol, and corrected for its size", "program": "VASP 6.6.1, with our DFT code for the band gap and the permittivities, and pydefect 0.10.1 for the correction", "known_error": "This sort of defect wasn't checked systematically, but donors' levels deeper than 0.1 eV were 0.3 eV from measured ones on average, and anion vacancies' 0.5 eV."}, "notes": ["Charges from +1 to −1 were calculated, in a supercell of 48 atoms whose images lie 10.4 Å apart. There, at one mean-value k-point, away from Γ, VASP relaxed eleven defect structures with PBEsol, and then, with r²SCAN, the best at each charge that the defect held. A relaxation stops, often at its first step in the second functional, once it is predicted to gain under 4 meV more in the first or 8 meV in the second, and that gain is counted. One that runs out of steps may have up to 50 meV left. The size correction (after Kumagai and Oba) uses a static permittivity of 9.5 to 9.9 by axis.", "Only the nearest neighbours are listed, so longer bonds may be left out.", "A shallow level's depth isn't the hybrid's own, since the model takes its mass and permittivity from the study in r²SCAN.", "The remaining notes are on the crystal's structure and ground state.", "The gap in r²SCAN is typically 20 to 30% too narrow, by our tests."], "structure": {"cell": {"a": 3.932, "c": 19.068}, "sites": [["Zn", "3a", 0, 0, 0], ["Al", "3a", 0, 0, 0.4972], ["As", "3a", 0, 0, 0.8733], ["S", "3a", 0, 0, 0.3762]], "relaxed_in": "r²SCAN", "starting_structure": "a calculated one from the Alexandria database"}, "values": {"host_band_gap_eV": 2.27, "stable_charges": [1, 0], "transition_levels": [{"charges": "+1/0", "above_valence_band_eV": 2.24, "below_conduction_band_eV": 0.03, "kind": "shallow donor"}]}, "ground_state": {"method": "r²SCAN", "program": "our DFT code", "energy_above_hull_meV_per_atom": 3, "magnetic_order": "none"}, "notes_on_the_results": {"notes": ["VASP then ran HSE06 on three of the defect's structures and on the perfect cell, with the atoms held. Those are the states that were stable in r²SCAN or might become so, and the hybrid hasn't tested any other charge. The valence-band top is the perfect cell's highest level, moved by r²SCAN's step from its k-point to the true top, and the gap of 2.3 eV is HSE06's by our DFT code.", "As the Fermi level rises through the gap, the defect's charge goes from +1 to 0. (+1/0) is shallow: no deeper state of its electron was found, and a hydrogen-like model with a calculated band mass of 0.21 free-electron masses binds it by roughly 0.03 eV. No negative state was found to be stable in the gap (though the crossing (+1/−1) lies only 0.14 eV inside the conduction band).", "Counting from the valence-band top, the study from r²SCAN's energies, in the same gap, has (+1/0) shallow, about 0.03 eV from the conduction-band bottom by a hydrogen-like model.", "At a charge of +1, it has 3 Al at 2.39 Å and 1 Zn at 2.52 Å, where As had 3 Al at 2.41 Å and 1 Zn at 2.42 Å."]}, "run_times": {"this_property": ["Our DFT code, r²SCAN single point (4 atoms, 108 k-points): 5 s on 4 vCPUs (AMD EPYC).", "Our DFT code, HSE06 single point (4 atoms, 108 k-points): 8 s on 16 vCPUs (AMD EPYC).", "Our DFT code, r²SCAN single point with band energies (4 atoms, 256 k-points, bands at 4 k-points): 6 s on 4 vCPUs (AMD EPYC).", "Our DFT code, r²SCAN DFPT Γ-point phonons, permittivity and Born charges with their ground state (4 atoms, 196 k-points, further k-points of its own for the field's response): 27 s on 4 vCPUs (AMD EPYC).", "pydefect, finite-size charge corrections, 15 runs: 2 to 4 s each on 4 vCPUs, summing to 33 s.", "Its runs, timed or not, include those on the perfect crystal, and the semilocal search for the defect's structures."]}}